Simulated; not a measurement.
{"formula": "La2MnPd3As4", "space_group": "P-4m2", "property": "magnetic ground state among collinear orders", "method": {"name": "r²SCAN", "program": "dft", "known_error": "On metals of V to Ni other than oxides and halides in our tests, it told rightly whether a magnet has a net moment or is an antiferromagnet in 82 of 96, made strong magnets' net moments 14% too large on average, and gave moments to 13 of 22 that have no magnetic order. Its competing phases and elements may have used any of our builds. Put on one zero, their energies agreed within 0.13 meV per atom in nine of ten, but about one magnetic run in fifty ended in another state."}, "notes": ["The moments are spins alone, and a site's is that within a sphere whose radius is about 0.4 of its atom's shortest bond.", "Plain r²SCAN's moments in the antiferromagnetic metals that we tested were about right where the measured ones are large, but 1 to 2 μB too high where those are about 2 μB or less. Plain r²SCAN also gives moments, small or large, to many metals that have no magnetic order."], "caution": "Some of these results are doubtful; see the notes after them.", "values": {"magnetic_order": "antiferromagnetic", "kind_of_order_is_decided_in_this_method": true, "net_moment_μB_per_formula_unit": 0.0, "site_moments_μB": {"Mn": [3.9, -3.9]}, "list_of_orders": [{"order": "spins opposed in none of the Mn–Mn pairs at 4.43 Å and half at 10.13 Å", "energy_meV_per_magnetic_atom": -0.1}, {"order": "parallel spins", "energy_meV_per_magnetic_atom": 0}, {"order": "the ground state's order (spins opposed in all of the Mn–Mn pairs at 4.43 Å and all at 10.13 Å)", "energy_meV_per_magnetic_atom": 0.1}, {"order": "spins opposed in all of the Mn–Mn pairs at 4.43 Å and none at 10.13 Å", "energy_meV_per_magnetic_atom": 1.0}]}, "structure": {"cell": {"a": 4.416, "c": 10.185}, "sites": [["La", "2g", 0, 0.5, 0.2586], ["Mn", "1a", 0, 0, 0], ["Pd", "1b", 0.5, 0.5, 0], ["Pd", "2g", 0, 0.5, 0.6182], ["As", "1c", 0.5, 0.5, 0.5], ["As", "1d", 0, 0, 0.5], ["As", "2g", 0, 0.5, 0.8653]], "relaxed_in": "r²SCAN", "starting_structure": "a calculated one from the Alexandria database"}, "ground_state": {"method": "r²SCAN", "program": "dft", "energy_above_hull_meV_per_atom": 34}, "notes_on_the_results": {"notes": ["By their coarse meshes of k-points, the list's energies can be several meV off.", "Spins are opposed in all of the Mn–Mn pairs at 4.42 Å and in none at 6.25 Å. The spins form alternating (111) layers, 3.0 Å apart.", "This is the lowest state found from seven collinear starts. The list's distances and energies, per Mn, are from rougher runs with fewer k-points, on the structure relaxed from parallel spins. With the two compared states relaxed and with the full k-points, this state lies 9.8 meV per Mn below parallel spins. The order that is lowest in the list has no final run to set against this one, so the pattern of the opposed spins is in doubt. The list leaves out further states, from +15.5 up."]}}